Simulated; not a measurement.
{"formula": "La3YSc3Se8", "space_group": "R-3m", "property": "electric field gradients and quadrupole couplings", "method": {"name": "r²SCAN+rVV10", "program": "dft", "known_error": "In our tests on 74 crystals, 83 quadrupole couplings of various elements lay typically 10% from the measured ones, and within 25% four times in five, though small ones can be far off."}, "notes": ["The gradients are for atoms at rest. Vzz is the tensor's principal value of largest size. A coupling is the size of eQVzz/h, for the isotope's tabulated quadrupole moment Q (Stone, IAEA, INDC(NDS)-0833, 2021). A site's number counts its element's sites in the structure's order."], "caution": "Some of these results are doubtful; see the notes after them.", "structure": {"cell": {"a": 8.011, "c": 20.403}, "sites": [["La", "9d", 0.5, 0, 0.5], ["Y", "3a", 0, 0, 0], ["Sc", "9e", 0.5, 0, 0], ["Se", "6c", 0, 0, 0.2611], ["Se", "18h", 0.1585, 0.8415, 0.5905]], "relaxed_in": "r²SCAN+rVV10", "starting_structure": "a calculated one from the Alexandria database"}, "values": {"sites": {"La": {"Vzz_1e21_V_per_m2": -2.46, "asymmetry": 0.45, "isotope": "139La", "quadrupole_coupling_size_MHz": 12.2, "highest_NQR_line_MHz": 2.57}, "Y": {"Vzz_1e21_V_per_m2": 0.4, "asymmetry": 0.0}, "Sc": {"Vzz_1e21_V_per_m2": -0.42, "asymmetry": 0.46, "Vzz_axis": "at 45° to its shortest bond (to Se)", "isotope": "45Sc", "quadrupole_coupling_size_MHz": 2.25, "highest_NQR_line_MHz": 0.472}, "Se1": {"Vzz_1e21_V_per_m2": -0.76, "asymmetry": 0.0}, "Se2": {"Vzz_1e21_V_per_m2": -1.7, "asymmetry": 0.45}}}, "ground_state": {"method": "r²SCAN+rVV10", "program": "dft", "energy_above_hull_meV_per_atom": 31, "magnetic_order": "none"}, "notes_on_the_results": {"notes": ["At Sc, a coarser mesh of k-points changes the gradient by 12%.", "At La, Y, Se1 and Se2, a coarser mesh of k-points may change the gradient by up to a quarter, or by 0.04 × 10²¹ V/m² where it is small."]}, "run_times": {"this_property": ["r²SCAN+rVV10 single point with electric field gradients, 2 runs (15 atoms): 12 s (6×6×6 k-mesh) and 23 s (8×8×8 k-mesh) on 16 vCPUs."]}}